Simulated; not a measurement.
{"formula": "Ti2AuGa", "space_group": "P4/mmm", "property": "relaxed structure and formation energy", "method": {"name": "r²SCAN", "program": "our DFT code", "known_error": "On alloys and other crystals with few anions or none in our tests, it missed measured formation enthalpies by 0.05 eV per atom and volumes by 1.5% on average. Its competing phases and elements may have used any of our builds. Put on one zero, their energies agreed within 0.13 meV per atom in nine of ten, but about one magnetic run in fifty ended in another state."}, "notes": ["A learned potential took the relaxation's first steps, and DFT finished it. No distortion of lower symmetry was looked for, except any that an order of spins or orbitals brings, so the crystal may be unstable against one.", "The values with spin–orbit coupling rest on a further run, with no atom moved and the spins started along c. All the others leave it out. In our tests on six compounds, our DFT code and VASP differed by 0.01 eV per atom on average in the coupling's effect on the formation energy.", "The hull is built from a list of measured and predicted phases of these elements, in the same method. Most of those were relaxed by a learned potential and then loosely by DFT, which in a few left the potential's cell as it was.", "In our tests the cohesive energies of 22 transition metals missed by 0.4 eV per atom on average, and a compound carries its elements' errors in proportion.", "The states at the Fermi level are averaged over about 0.1 eV.", "The formation energy is relative to ω-Ti (lower in r²SCAN than its usual form), fcc Au and α-Ga.", "Our list of phases has no other structure of this formula, so none was compared.", "r²SCAN can give a metal moments that are too large, or that the real one lacks, and can choose the wrong order."], "caution": "Some of these results are doubtful; see the notes after them.", "values": {"formation_energy_eV_per_atom": -0.513, "energy_above_hull_meV_per_atom": 0, "cohesive_energy_eV_per_atom": 4.42, "band_gap_eV": 0.0, "states_at_fermi_level_per_eV_per_atom": 0.49, "unenhanced_sommerfeld_coefficient_mJ_per_K2_per_mol_of_atoms": 1.17, "density_g_per_cm3": 9.25, "volume_Å3_per_atom": 16.27, "magnetic_order": "ferromagnetic", "kind_of_order_is_decided_in_this_method": false, "net_moment_μB_per_formula_unit": 1.91, "formation_energy_with_spin_orbit_eV_per_atom": -0.538, "band_gap_with_spin_orbit_eV": 0.0, "states_at_fermi_level_with_spin_orbit_per_eV_per_atom": 0.5, "dimensions_of_bonding": 3, "is_polar": false, "nearest_neighbours_Å": {"Au–Ga": 2.84, "Ti–Ti": 2.84}, "neighbours": {"Ti": "4 Ti at 2.84 Å, 4 Au at 2.85 Å and 4 Ga at 2.85 Å [cuboctahedron]", "Au": "4 Ga at 2.84 Å and 8 Ti at 2.85 Å [cuboctahedron]", "Ga": "4 Au at 2.84 Å and 8 Ti at 2.85 Å [cuboctahedron]"}, "lowest_mixture_of_other_formulas": [{"formula": "Ti6AuGa5", "space_group": "Immm", "share_of_atoms": 0.6, "formation_energy_eV_per_atom": -0.521, "structure_is_from": "OQMD"}, {"formula": "TiAu", "space_group": "Pmma", "share_of_atoms": 0.4, "formation_energy_eV_per_atom": -0.478, "structure_is_from": "the Materials Project"}], "energy_above_that_mixture_meV_per_atom": -9}, "structure": {"cell": {"a": 4.02, "c": 4.028}, "sites": [["Ti", "2e", 0, 0.5, 0.5], ["Au", "1a", 0, 0, 0], ["Ga", "1c", 0.5, 0.5, 0]], "relaxed_in": "r²SCAN", "before_relaxation": {"source": "a calculated one from the Alexandria database", "space_group": "P4/mmm", "cell": {"a": 4.004, "c": 4.082}, "sites": [["Ti", "2e", 0, 0.5, 0.5], ["Au", "1a", 0, 0, 0], ["Ga", "1c", 0.5, 0.5, 0]]}}, "notes_on_the_results": {"notes": ["Another state ties with parallel spins, which are shown by convention.", "The magnetic order is undecided, since the lowest states are too close to rank with confidence."]}, "run_times": {"relaxation_and_ground_state": ["The learned potential PET-MAD, first guess at the structure, which DFT may not use (4 atoms): 15 s on 4 vCPUs (AMD EPYC).", "Our DFT code, r²SCAN single point, 12 runs: from 6 s (4 atoms, 686 k-points, light settings) to 30 s (16 atoms, 180 k-points, spin-polarised, light settings) on 4 vCPUs (Intel Xeon), summing to 3.4 min.", "Our DFT code, r²SCAN single point, 6 runs (spin-polarised): from 11 s (16 atoms, 192 k-points, light settings) to 51 s (16 atoms, 864 k-points) on 16 vCPUs (Intel Xeon), summing to 2.2 min.", "Our DFT code, r²SCAN relaxation (4 atoms, 588 k-points, spin-polarised, 6 steps): 20 s on 4 vCPUs (Intel Xeon).", "Our DFT code, r²SCAN relaxation, 7 runs (spin-polarised): from 17 s (8 atoms, 300 k-points, 6 steps) to 97 s (16 atoms, 864 k-points, 5 steps) on 16 vCPUs (Intel Xeon), summing to 4.8 min.", "Our DFT code, r²SCAN single point with band energies (4 atoms, 3,456 k-points, bands at 292 k-points, spin-polarised): 15 s on 16 vCPUs (Intel Xeon).", "Our DFT code, r²SCAN single point with density of states (4 atoms, 2,000 k-points, spin-polarised): 32 s on 4 vCPUs (Intel Xeon).", "Our DFT code, r²SCAN+SOC single point with density of states (4 atoms, 2,000 k-points): 48 s on 16 vCPUs (Intel Xeon).", "Together these used 2.4 vCPU-hours."]}}